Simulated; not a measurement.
{"series": "Knocking atoms off hydroxylated α-Al₂O₃(0001), with 5.1 terminal OH and 5.1 bridging OH per nm², along the normal", "what_changes": "the kicked atoms", "about": "These values are gathered from the members' own records, and the series may have further members that aren't given here. A pair of members is compared in the methods that have both. The methods disagree on it if two put it in opposite orders, each by more than any stated margin, and it's otherwise too close to tell if one is within that margin. Signs are counted likewise. A percentage is null where the mean size is within the margin. Agreement between methods doesn't show that they're right.", "quantities": [{"quantity": "the least kick that takes it off, in eV", "methods_and_checks": ["Molecular dynamics in r²SCAN in VASP, on few k-points, with each threshold found to within 3%. Where surfaces are compared, each has one site, chosen for its few bonds to the host, and beside a foreign atom if any is. It needn't be the easiest site. A group's atoms all get the same velocity, and the threshold for a recoil of just one of them could be quite different. A sample was searched again in other functionals. Three thresholds in r²SCAN were checked against electron-beam damage. A threshold's largest part is the energy to free an atom, which was checked by 24 elements' cohesive energies, without zero-point or spin–orbit terms. In r²SCAN those are a mean of 0.36 eV (6%) off, and the differences between elements 0.51 eV (25%), of which 94% have the right sign. The three thresholds meet the marks that were set beforehand, and those differences miss theirs, of 20%. Neither check has a surface of this sort, so it's unchecked."], "members": [{"member": "Al(OH) from atom 154, with 3 bonds to O", "r²SCAN": 14.6}, {"member": "OH from atom 168, with 1 bond to Al", "r²SCAN": 6.72}]}, {"quantity": "the frozen removal energy, in eV", "methods_and_checks": ["In VASP, on few k-points. The energy to take the kicked atoms far away with every atom frozen, theirs and the slab's, as single points on the r²SCAN structure. The slab and the free atoms are each neutral, and each the lowest that a few starting spins led to. The other methods start from r²SCAN's electronic states, and only rVV10 has long-range dispersion. Nothing relaxes, so it's more than a desorption energy. It can't be measured."], "members": [{"member": "Al(OH) from atom 154, with 3 bonds to O", "r²SCAN": 11.07, "r²SCAN+rVV10": 11.31, "PBEsol": 10.83, "RPBE": 9.58, "HSE06": 10.84}, {"member": "OH from atom 168, with 1 bond to Al", "r²SCAN": 5.92, "r²SCAN+rVV10": 5.97, "PBEsol": 6.15, "RPBE": 5.62, "HSE06": 5.84}], "agreement": {"margin": 0.1, "all methods": {"on_each_member's_sign": {"agree": 2, "disagree": 0}, "on_each_pair's_order": {"agree": 1, "disagree": 0}}, "r²SCAN+rVV10 against r²SCAN": {"on_each_member's_sign": {"agree": 2, "disagree": 0}, "on_each_pair's_order": {"agree": 1, "disagree": 0}, "mean_difference": 0.145, "mean_absolute_difference_as_percent_of_the_mean_size": 1.7, "mean_absolute_difference_in_changes_between_members_as_percent_of_their_mean_size": 3.7}, "PBEsol against r²SCAN": {"on_each_member's_sign": {"agree": 2, "disagree": 0}, "on_each_pair's_order": {"agree": 1, "disagree": 0}, "mean_difference": -0.005, "mean_absolute_difference_as_percent_of_the_mean_size": 2.8, "mean_absolute_difference_in_changes_between_members_as_percent_of_their_mean_size": 9.1}, "RPBE against r²SCAN": {"on_each_member's_sign": {"agree": 2, "disagree": 0}, "on_each_pair's_order": {"agree": 1, "disagree": 0}, "mean_difference": -0.895, "mean_absolute_difference_as_percent_of_the_mean_size": 10.5, "mean_absolute_difference_in_changes_between_members_as_percent_of_their_mean_size": 23.1}, "HSE06 against r²SCAN": {"on_each_member's_sign": {"agree": 2, "disagree": 0}, "on_each_pair's_order": {"agree": 1, "disagree": 0}, "mean_difference": -0.155, "mean_absolute_difference_as_percent_of_the_mean_size": 1.8, "mean_absolute_difference_in_changes_between_members_as_percent_of_their_mean_size": 2.9}}}]}